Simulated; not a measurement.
{"property": "migration barrier, by several methods", "host": "Al2O3", "host_structure": "θ-phase", "defect": "interstitial Cu", "charge": 1, "unpaired_electrons": 0, "definition": "The highest point of the lowest path that was found on which the guest can travel without end in at least one direction, counted from the defect's lowest form (a form is a relaxed local minimum), at a fixed charge and spin. As for diffusion in equilibrium, the path needn't pass through that form, though a guest that starts there has to get out of it first. The guest may take a host atom's site while that atom stays beside it (within 3.3 Å for the lowest form, unless the path has a lower one, and about 4.7 Å on the way, or 0.3 Å more in the larger cell). It leaves out the energy to form the defect, and any trapping at others. That path is r²SCAN's, for travel along [0 1 0]. A rough first look in r²SCAN tried the charges +2, +1 and 0. This one was taken as the lowest of those over part of the gap. It needn't be the stable one at a given Fermi level.", "in_every_method": "The structures are r²SCAN's, in fixed supercells on the host's r²SCAN lattice, and the other methods' values are at those. A method shares the doubts of those that it builds on. There is no zero-point, thermal or spin–orbit term, and the two functionals have no added dispersion term. The values are for supercells with no spin polarisation, and a state with opposite moments on two parts of the defect can be lower. A charged cell has a uniform background, and no correction, which would nearly cancel in a barrier.", "check_against_measurements": "The only measured barriers of interstitials in oxides were of H, Li and He in TiO₂, SnO₂ and In₂O₃. The methods agreed far better with each other than with those. The search can miss a lower form or path, which no later method would mend, and a measured barrier can include trapping or be along a harder direction.", "methods": [{"method": "r²SCAN", "program": "dft", "how": "Plane-wave PAW DFT, on the host's r²SCAN lattice, with the supercell fixed and all atoms free. Forms were relaxed from many starts and joined by climbing-image elastic bands, in r²SCAN at 420 eV, in 100 sites with one mean-value k-point. The search then went on from its low forms and hops in 240 sites with the Γ point. In all it took 103 relaxations and 59 bands in r²SCAN. r²SCAN's barrier is from single points on the deciding structures, at 520 eV with one mean-value k-point. Those runs were made earlier, and aren't among the times below.", "known_error": "It missed 5 measured barriers in oxides by 0.42 eV on average (at worst 1.16 too low).", "barrier_eV": 0.07}, {"method": "HSE06", "program": "dft", "how": "r²SCAN's value, plus the change from r²SCAN to HSE06 in self-consistent single points, in 100 sites at 520 eV with one mean-value k-point.", "known_error": "It missed 5 measured barriers in oxides by 0.44 eV on average (at worst 1.17 too low).", "barrier_eV": 0.03}, {"method": "RPA+ on r²SCAN's orbitals", "program": "dft", "how": "r²SCAN's value, plus the change from r²SCAN to exact exchange with random-phase correlation and a local short-range correction, evaluated once on r²SCAN's orbitals. That is for the whole cell of 100 sites at 500 eV, without the cores' correlation, at the one k-point (½, ½, 0).", "known_error": "It missed 5 measured barriers in oxides by 0.47 eV on average (at worst 1.16 too low). Another k-point moved its change by up to 0.24 eV in a test with a small gap, and by 0.03 or less in four others.", "barrier_eV": 0.04, "each_run_with_its_scf": ["10.4 minutes on 32 vCPUs, with 18 GiB", "10.3 minutes on 32 vCPUs, with 18 GiB"]}, {"method": "RPA+ on HSE06's orbitals", "program": "dft", "how": "HSE06's value, plus the change from HSE06 to exact exchange with random-phase correlation and a local short-range correction, evaluated once on HSE06's orbitals. That is for the whole cell of 100 sites at 500 eV, without the cores' correlation, at the one k-point (½, ½, 0).", "known_error": "It missed 5 measured barriers in oxides by 0.47 eV on average (at worst 1.16 too low). Other k-points moved its change by up to 0.05 eV in five hops in Si and Ge.", "doubts": ["Some of these results are doubtful; see the notes after them."], "barrier_eV": 0.03, "each_run_with_its_scf": ["13.5 minutes on 32 vCPUs, with 28 GiB", "13.5 minutes on 32 vCPUs, with 28 GiB"], "notes_on_the_results": {"doubts": ["In this method r²SCAN's two structures are level within 0.03 eV, so they probably aren't its own minimum and saddle, and its own barrier may be higher."]}}, {"method": "CCSD(T) embedded in RPA+", "program": "dft", "how": "The value in RPA+ on HSE06's orbitals, plus the change when coupled cluster with singles, doubles and perturbative triples replaces it for 58 electrons on and around 1 Cu, 5 O and 4 Al, in the same cell and at the same k-point. It keeps about 8 to 11 virtual natural orbitals for each occupied one, with an MP2 correction for more. The rest of the crystal stays in RPA+.", "known_error": "It missed 5 measured barriers in oxides by 0.46 eV on average (at worst 1.13 too low). A larger region or more virtual orbitals moved it by up to 0.03 eV in five simple closed-shell hops.", "doubts": ["Some of these results are doubtful; see the notes after them."], "barrier_eV": 0.02, "each_run_with_its_scf_and_rpa": ["34.9 minutes on 32 vCPUs, with 36 GiB", "35.5 minutes on 32 vCPUs, with 37 GiB"], "notes_on_the_results": {"doubts": ["In this method r²SCAN's two structures are level within 0.03 eV, so they probably aren't its own minimum and saddle, and its own barrier may be higher."]}}], "warnings_in_those_runs": {"correlation_precision": "With these settings, the correlated method runs partly below double precision."}, "structures": {"about": "r²SCAN's places in the smaller cell, in Å, of the atoms near the change, at the minimum and then at the saddle, where like atoms are paired by nearness. The saddle needn't lie beside the minimum, so the arrows needn't show a single hop, and an atom's periodic image may be nearer to the guest than the place that is shown. A star marks CCSD(T)'s region.", "unit_cell_ang": [[11.807, 0.0, 0.0], [0.0, 2.909, 0.0], [-1.365, 0.0, 5.451]], "supercell_ang": [[4.539, -7.273, 5.451], [-4.539, -7.273, -5.451], [2.729, 0.0, -10.903]], "atoms": ["Cu* 0.00 0.00 0.00 → -0.17 -0.72 0.05", "O* -1.50 0.79 0.55 → -1.38 0.73 0.57", "O* 1.50 -0.79 -0.54 → 1.54 -0.73 -0.58", "O* -1.26 -2.14 0.60 → -1.37 -2.18 0.57", "Al* 1.81 -0.77 1.27 → 1.83 -0.72 1.25", "Al* -1.81 0.78 -1.27 → -1.71 0.76 -1.20", "O* 0.34 -0.73 2.36 → 0.35 -0.72 2.34", "Al* -1.65 -0.76 1.82 → -1.71 -0.72 1.88", "Al* -1.64 -2.17 -1.12 → -1.71 -2.21 -1.19", "O* -0.34 0.73 -2.36 → -0.31 0.72 -2.33", "O 1.27 2.15 -0.60 → 1.23 2.16 -0.59", "Al 1.65 0.76 -1.82 → 1.60 0.77 -1.77", "O -0.29 -2.15 -2.31 → -0.31 -2.16 -2.33", "O -2.61 -0.75 -1.45 → -2.61 -0.72 -1.45", "Al 1.58 -2.23 -1.75 → 1.60 -2.21 -1.77", "Al 1.64 2.18 1.12 → 1.62 2.20 1.12", "O 2.61 0.75 1.45 → 2.61 0.79 1.45", "O 0.29 2.15 2.31 → 0.29 2.15 2.33", "Al -1.57 2.24 1.75 → -1.55 2.21 1.73", "O 1.23 -3.64 -0.58 → 1.23 -3.61 -0.59"]}, "run_times": ["r²SCAN single point, in the DFT code, 2 runs (101 atoms): 11 s each on 16 vCPUs (AMD EPYC).", "HSE06 single point, in the DFT code, 2 runs (101 atoms): 35 to 37 s each on 16 vCPUs (AMD EPYC).", "RPA+ single point on r²SCAN's orbitals, in the DFT code, 2 runs (101 atoms): 618 to 628 s each on 32 vCPUs (AMD EPYC).", "RPA+ single point on HSE06's orbitals, in the DFT code, 2 runs (101 atoms): 809 to 811 s each on 32 vCPUs (AMD EPYC).", "CCSD(T) within RPA+ single point on HSE06's orbitals, in the DFT code, 2 runs (101 atoms): 2,092 to 2,130 s each on 32 vCPUs (AMD EPYC)."]}